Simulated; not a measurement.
{"formula": "Sc5CoRh2", "space_group": "Pbam", "property": "orbital make-up of the electronic states", "method": {"name": "r²SCAN, with Löwdin's projections of the states", "program": "our DFT code", "known_error": "In our tests on 61 crystals, our DFT code and VASP agreed within 0.05 eV on a centre and 1 point on a share nine times in ten, but another choice of orbitals often changes a share by 10 to 60% of itself, and typically moves a centre by 0.1 eV, or by 0.3 for an early metal's d and 0.7 for a metal's p."}, "notes": ["Our DFT code projects the states on free atoms' orbitals, made orthogonal by Löwdin's method, and our own script averages over energy, so counts and shares are approximate.", "A shell's centre is the mean energy of the middle 80% of its filled states, over all its element's atoms, and its marks are the means around their 10% and 90% points. Its count includes its share of the bonds, so a formally empty shell has one too.", "Energies are from the Fermi level, and states are counted down to −12 eV, or −17 for Sc 3d. A shell may have gaps between its marks, so its centre is a mean and needn't be a level. Weight in a distant band can pull a mark far out, and the centre too.", "Densities of states are of both spins, and are converged to about 5%, except beside narrow peaks and in dips. Those at the Fermi level are averaged over about 0.1 eV, so beside a steep edge they take in its tail.", "The rest of the states lies in shells that aren't named, such as most elements' outer s, or in no orbital, as between the atoms. Most metals' empty p shells aren't projected on, so their neighbours' counts and shares take in part of that weight.", "The d shell of Sc is wide enough to take in part of the neighbours' states, so its weight in the filled states and at the Fermi level can be too high.", "The remaining notes are on the crystal's structure and ground state.", "r²SCAN puts the magnetic metals Cr, Fe and Co too low in energy beside many of their compounds, so one that has been made can seem unstable, most of all where that element is among its competing phases.", "r²SCAN can give a metal moments that are too large, or that the real one lacks, and can choose the wrong order."], "caution": "The crystal's structure or ground state is in some doubt; see the notes after the results.", "values": {"filled_shells": {"Sc 3d": {"electrons_per_atom": 1.9, "centre_eV": -1.84, "lower_mark_eV": -3.5, "upper_mark_eV": -0.3}, "Co 3d": {"electrons_per_atom": 7.9, "centre_eV": -1.9, "lower_mark_eV": -3.0, "upper_mark_eV": -1.1}, "Rh 4d": {"electrons_per_atom": 8.4, "centre_eV": -2.7, "lower_mark_eV": -3.5, "upper_mark_eV": -1.6}}, "states_at_the_fermi_level_per_eV_per_atom": 0.42, "mean_states_per_eV_per_atom_in_ranges_from_the_fermi_level": {"−1.5 to 0 eV": 0.8, "−0.3 to 0 eV": 0.55, "0 to 0.3 eV": 0.4, "0 to 1.5 eV": 0.98}, "shares_at_the_fermi_level_percent": {"Sc 3d": 61, "Rh 4d": 10, "Co 3d": 5, "the rest": 24}, "states_at_the_fermi_level_per_eV_per_atom_of_its_element": {"Sc 3d": 0.41, "Co 3d": 0.17, "Rh 4d": 0.16}}, "structure": {"cell": {"a": 5.786, "b": 11.095, "c": 4.493}, "sites": [["Sc", "2a", 0, 0, 0], ["Sc", "4g", 0.1518, 0.2833, 0], ["Sc", "4h", 0.1678, 0.612, 0.5], ["Co", "2c", 0, 0.5, 0], ["Rh", "4h", 0.1644, 0.8798, 0.5]], "relaxed_in": "r²SCAN", "starting_structure": "a calculated one from the Alexandria database"}, "ground_state": {"method": "r²SCAN", "program": "our DFT code", "energy_above_hull_meV_per_atom": 38, "magnetic_order": "antiferromagnetic", "kind_of_order_is_decided_in_this_method": false}, "notes_on_the_results": {"notes": ["Within 1.5 eV of the Fermi level the density of states, per eV and atom and averaged over about 0.1 eV, is highest (1.67) at −1.45 eV. Within 1.5 eV of the Fermi level it is lowest (0.41) at +0.05 eV.", "The remaining notes are on the crystal's structure and ground state.", "The magnetic order is undecided, since the lowest states are too close to rank with confidence."]}, "run_times": {"this_property": ["Our DFT code, r²SCAN single point with density of states, 2 runs (32 atoms, 100 k-points, 600-point k-mesh for the density of states, spin-polarised): 8.8 to 15 min each on 16 vCPUs (AMD EPYC)."]}}